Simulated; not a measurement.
{"material": "A free film of rutile (P4₂/mnm) TiO2 with (110) faces, 4 layers of cations thick, in a 2×1 cell, at its crystal's own lattice, with 4 × (H2O taken up) on each face of the cell", "series": ["A free film of rutile (P4₂/mnm) TiO2 with (110) faces, 4 layers of cations thick, in a 2×1 cell, at its crystal's own lattice, with n × (H2O taken up) on each face of the cell. What changes is the number n.", "A free film of rutile (P4₂/mnm) TiO2 with (110) faces, 4 layers of cations thick, in a 2×1 cell, at its crystal's own lattice, with both faces ended alike. What changes is the ending.", "A free film of a compound in the phase rutile (P4₂/mnm) with (110) faces, 4 layers of cations thick, in a 2×1 cell, at its crystal's own lattice, with 4 × (H2O taken up) on each face of the cell. What changes is the compound."], "method": "Plane-wave PAW DFT in VASP 6.6.1, with static nuclei and a 600 eV cutoff, on a neutral periodic film of Ti16O40H16 with 14 Å of vacuum and a dipole correction. It was cut from the crystal's r²SCAN+rVV10 structure (indexed on a cell of 4.584, 4.584 and 2.951 Å at 90.0°, 90.0° and 90.0°), with a face of 5.901 × 6.483 Å at 90.0°. Energies are on a 2×1 k-mesh that is shifted off Γ. Levels are on a 2×2 one with Γ, which can miss a band's edge, and so are HSE06's energies, as differences from r²SCAN+rVV10's. One-shot HSE06 is HSE06's energy and levels on r²SCAN+rVV10's orbitals, without self-consistency. There is no vibrational energy, substrate or electrode. The learned potential PET-MAD, with an electrostatic term of ours, relaxed 723 arrangements of a face on 1 cut of the crystal, with the inside held, and then 48 whole films. It also relaxed 3 starts made from the forms that like films take at another thickness or strain, in a smaller cell or in a like compound. With steps from PET-MAD, r²SCAN+rVV10 relaxed 5 structures, and this is the lowest that keeps the phase. The others ended +0.35, +0.39, +0.50 and +0.50 eV from it. No larger cell was searched, and no other phase unless this film or a like one fell into it. Its cations were cut only as they can be in the face's smallest cell. Every atom was free, with no symmetry. The other functionals' values are single points on that structure and on its crystal's. By our own marks, a film keeps its phase if at most a twentieth of its middle layers' bonds break, as few are new, and as vectors they lie within 0.35 Å of the crystal's on average. A bond that moves by over 1.2 Å counts as broken.", "known_errors": ["r²SCAN+rVV10's adsorption energies of water, with no vibrations, against 10 heats measured on oxides' powders: 39% off on average (our mark is 25%), and 10 are too large in size; the changes between them are 59% off (mark 50%), and 26 of 33 go the right way. This missed our marks.", "r²SCAN+rVV10's adsorption energies of water and ammonia, with no vibrations, against 6 from thermal desorption off single faces of TiO2 and MgO: 24% off on average (our mark is 25%), and 5 are too large in size; the changes between them are 40% off (mark 50%), and 6 of 6 go the right way. This met our marks.", "r²SCAN+rVV10's surface energies with water, against 7 measured on powders: 62% off on average (our mark is 25%), and 0 are too large in size; the changes between them are 92% off (mark 50%), and 13 of 17 go the right way. This missed our marks.", "The crystals' ionisation energies in HSE06, one-shot or self-consistent, against 9 from photoemission on oxides and GaN: 7% off on average (our mark is 10%), and 3 are too large in size; the changes between them are 71% off (mark 50%), and 24 of 27 go the right way. This missed our marks.", "A search with twice the effort, from another seed, found a lower form, by over 0.02 J/m², in 3 of 34 films with an ending or moved ions that keep their phase. The largest gain was 0.09 J/m², or 8% of their mean surface energy.", "The records give the forms so found, but a film with no such start may have missed as much.", "With hydrogen on the faces, the levels depend on which of several nearly tied arrangements is lowest. In 33 of our first 94 watered films with several forms, those within 0.1 eV of each other differed by over 0.5 eV in the vacuum's step, and by up to 1.9 eV, or 30% of an ionisation energy.", "In PBEsol, Quantum ESPRESSO's energies for each area differ from VASP's by 1.1% on average, in 82 of our bare films.", "On average over the 83 of our bare TiO2 films that had both, one-shot HSE06 differs from self-consistent HSE06 by 1.2% in the energy for each area, -0.04 eV (-0.4%) in the ionisation energy and +0.40 eV (+10.1%) in the gap.", "All these functionals put the anatase, brookite and α-PbO₂-type crystals under rutile, but calorimetry has the first two 27 and 7 meV per cation over it (Ranade et al., 2002), so comparisons of TiO2's phases are biased against rutile."], "doubts": ["Some of these results are doubtful; see the notes after them."], "thickness_at_the_crystal's_density_nm": 1.3, "r²SCAN+rVV10_phase": "Of the 60 bonds that its middle has as cut, it has broken 0, and it has made 0 new. As vectors they lie 0.13 Å from the crystal's. The coordination there is 5.8. So it keeps its phase.", "energies": {"about": "The film's energy over that of its crystal and the gases, for the area of its two faces, so it's their mean. The cell takes up 8 H2O, as free molecules at 0 K.", "surface_energy_J_per_m2": {"r²SCAN+rVV10": -0.778, "r²SCAN": -0.784, "PBEsol": -0.902, "LDA": -1.257, "one-shot HSE06": -0.663}, "the_compound's_usual_phase": "rutile (P4₂/mnm)", "the_film's_energy_over_that_phase's_crystal_and_the_gases_meV_per_cation": {"r²SCAN+rVV10": -232.2, "r²SCAN": -233.9, "PBEsol": -269.1, "LDA": -375.1, "one-shot HSE06": -197.9}, "coverage": "10.46 × (H2O taken up) per nm²", "energy_of_the_change_from_the_bare_film_eV": {"for": "each (H2O taken up)", "r²SCAN+rVV10": -0.962, "r²SCAN": -0.824, "PBEsol": -0.851, "LDA": -1.21, "one-shot HSE06": -0.672, "methods_agree_on_the_sign": "yes"}}, "r²SCAN+rVV10_stress": {"about": "The film's stress beyond its crystal's, as the mean of its two faces. It's positive where a face would shrink, and x is along the cell's first axis.", "surface_stress_N_per_m": {"xx": 1.28, "yy": 0.42, "xy": 0.0}}, "levels_eV": {"the_top's_vacuum_over_the_bottom's": {"r²SCAN+rVV10": 0.0, "r²SCAN": 0.0, "PBEsol": 0.0, "LDA": 0.0}, "about_the_edges": "Against the vacuum beside each face. The film's own edges are its last filled and first empty levels, wherever in the film they lie. The crystal's edges are those of the bulk, placed by the mean potential at the middle layers' cations, so they leave out surface states and confinement.", "the_film's_own_edges": {"r²SCAN+rVV10": {"top": {"ionisation_energy": 6.32, "electron_affinity": 3.89}, "bottom": {"ionisation_energy": 6.32, "electron_affinity": 3.89}, "gap": 2.44}, "one-shot HSE06": {"top": {"ionisation_energy": 7.01, "electron_affinity": 2.98}, "bottom": {"ionisation_energy": 7.01, "electron_affinity": 2.97}, "gap": 4.04}}, "the_crystal's_edges": {"r²SCAN+rVV10": {"top": {"ionisation_energy": 6.13, "electron_affinity": 3.93}, "bottom": {"ionisation_energy": 6.12, "electron_affinity": 3.93}, "gap": 2.2}, "one-shot HSE06": {"top": {"ionisation_energy": 6.8, "electron_affinity": 3.0}, "bottom": {"ionisation_energy": 6.8, "electron_affinity": 2.99}, "gap": 3.81}}, "change_in_the_crystal's_ionisation_energy_from_the_bare_film_as_the_faces'_mean": {"r²SCAN+rVV10": -1.35, "one-shot HSE06": -1.35, "methods_agree_on_the_sign": "yes"}}, "r²SCAN+rVV10_structure": {"about": "Coordinations are Hoppe's effective ones, with their weighted bond lengths. An anion's charge is Bader's, with its hydrogens'. A face's anions are those down to 1.2 Å under its outer layer of cations.", "space_group_within_0.05_A": "P-1", "its_cut_leaves_two_like_faces": true, "the_crystal": {"coordination": 6.0, "bond_A": 1.954, "bader_charge_e": 2.37, "anions": ["8 O on 3 cations at 1.95 Å, -1.19 e"]}, "layers_of_cations_from_the_top": {"coordination": [5.6, 5.8, 5.8, 5.6], "bond_A": [1.941, 1.947, 1.947, 1.941], "bader_charge_e": [2.34, 2.36, 2.36, 2.34]}, "spacings_between_them_A": [3.237, 3.303, 3.237], "their_changes_from_the_crystal's_percent": [-0.1, 1.9, -0.1], "each_face's_anions_and_any_foreign_ones_inside": {"top": ["2 O on 2 cations at 1.86 Å, -1.13 e", "4 O on 3 cations at 1.96 Å, -1.20 e", "2 OH2 on 0 cations, +0.01 e", "2 OH2 on 1 cation at 2.24 Å, +0.01 e"], "bottom": ["2 O on 2 cations at 1.86 Å, -1.13 e", "4 O on 3 cations at 1.96 Å, -1.20 e", "2 OH2 on 0 cations, +0.01 e", "2 OH2 on 1 cation at 2.24 Å, +0.02 e"]}, "cell_A": [[5.901, 0.0, 0.0], [0.0, 6.483, 0.0], [0.0, 0.0, 31.6]], "fractional_positions": {"H": "0.8282 0.1919 0.7782; 0.3282 0.1920 0.7782; 0.9811 0.1099 0.7417; 0.4811 0.1099 0.7417; 0.4875 0.4170 0.7383; 0.9875 0.4169 0.7383; 0.3600 0.6204 0.7260; 0.8598 0.6202 0.7260; 0.6394 0.8787 0.2740; 0.1392 0.8785 0.2740; 0.5117 0.0821 0.2617; 0.0118 0.0820 0.2617; 0.0179 0.3891 0.2583; 0.5179 0.3891 0.2583; 0.1708 0.3070 0.2218; 0.6708 0.3071 0.2218", "O": "0.9800 0.2031 0.7667; 0.4800 0.2032 0.7667; 0.4989 0.5448 0.7207; 0.9988 0.5447 0.7207; 0.4987 0.9992 0.6950; 0.9987 0.9992 0.6950; 0.2492 0.3144 0.6587; 0.7492 0.3144 0.6587; 0.2511 0.7008 0.6541; 0.7511 0.7008 0.6541; 0.9996 0.0122 0.6147; 0.4996 0.0122 0.6147; 0.9999 0.4966 0.5920; 0.4999 0.4967 0.5920; 0.7498 0.8050 0.5527; 0.2498 0.8050 0.5527; 0.2498 0.1975 0.5507; 0.7498 0.1975 0.5507; 0.9998 0.5042 0.5112; 0.4999 0.5042 0.5112; 0.9996 0.9952 0.4887; 0.4996 0.9952 0.4887; 0.2497 0.3019 0.4493; 0.7497 0.3019 0.4493; 0.2497 0.6944 0.4472; 0.7497 0.6944 0.4472; 0.9995 0.0027 0.4080; 0.4995 0.0027 0.4080; 0.4998 0.4871 0.3853; 0.9998 0.4871 0.3853; 0.7483 0.7984 0.3459; 0.2483 0.7984 0.3459; 0.7502 0.1849 0.3412; 0.2502 0.1849 0.3412; 0.5006 0.5001 0.3050; 0.0006 0.5002 0.3050; 0.5004 0.9542 0.2793; 0.0003 0.9542 0.2793; 0.0190 0.2958 0.2333; 0.5189 0.2959 0.2333", "Ti": "0.2476 0.0051 0.6590; 0.7476 0.0051 0.6590; 0.0035 0.5058 0.6503; 0.5035 0.5058 0.6503; 0.9997 0.0021 0.5562; 0.4997 0.0021 0.5562; 0.7499 0.5012 0.5483; 0.2499 0.5012 0.5483; 0.2496 0.9983 0.4516; 0.7496 0.9983 0.4516; 0.4996 0.4974 0.4438; 0.9996 0.4974 0.4438; 0.9958 0.9934 0.3496; 0.4958 0.9934 0.3496; 0.2515 0.4941 0.3409; 0.7515 0.4941 0.3409"}}, "notes_on_the_results": {"doubts": ["Some of its molecules are on no cation, and can turn at little cost, so its levels and the vacuum's step are those of just one of many nearly tied arrangements."]}, "run_times": ["a crystal's r²SCAN+rVV10 relaxation in VASP, with steps from PET-MAD, 2 runs (6 atoms): 218 to 370 s each on 8 vCPUs (AMD EPYC, Intel Xeon).", "a search of the faces with the learned potential PET-MAD, 5 runs (24 to 72 atoms): 127 to 922 s each on 16 vCPUs (AMD EPYC, Intel Xeon).", "a film's r²SCAN+rVV10 relaxation in VASP, with steps from PET-MAD (24 atoms): 396 s on 8 vCPUs (Intel Xeon).", "a film's r²SCAN+rVV10 relaxation in VASP, with steps from PET-MAD, 5 runs (72 atoms): 1,663 to 2,157 s each on 16 vCPUs (AMD EPYC, Intel Xeon).", "relaxations with the learned potential PET-MAD, 3 runs (72 atoms): 40 to 79 s each on 8 vCPUs (AMD EPYC, Intel Xeon).", "a film's single points in VASP, in r²SCAN+rVV10, r²SCAN, PBEsol and the LDA, with Bader's charges by critic2 (72 atoms): 1,489 s on 16 vCPUs (Intel Xeon).", "a film's one-shot HSE06 single point in VASP, after one in r²SCAN+rVV10, 2 runs (24 to 72 atoms): 349 to 1,538 s each on 16 vCPUs (AMD EPYC, Intel Xeon).", "a crystal's single points in VASP, in r²SCAN+rVV10, r²SCAN, PBEsol and the LDA, with Bader's charges by critic2, 3 runs (6 to 12 atoms): 115 to 170 s each on 8 vCPUs (AMD EPYC).", "a crystal's one-shot HSE06 single point in VASP, after one in r²SCAN+rVV10, 3 runs (6 to 12 atoms): 105 to 351 s each on 8 vCPUs (AMD EPYC).", "a film's single points in VASP, in r²SCAN+rVV10, r²SCAN, PBEsol and the LDA, with Bader's charges by critic2 (24 atoms): 628 s on 8 vCPUs (AMD EPYC).", "a film's HSE06 single point in VASP, after one in r²SCAN+rVV10 (24 atoms): 3,894 s on 16 vCPUs (AMD EPYC).", "a crystal's HSE06 single point in VASP, after one in r²SCAN+rVV10 (6 atoms): 1,236 s on 16 vCPUs (AMD EPYC).", "a crystal's r²SCAN+rVV10 relaxation in VASP, with steps from PET-MAD, 2 runs (12 to 24 atoms): 394 to 976 s each on 16 vCPUs (AMD EPYC, Intel Xeon).", "a molecule's r²SCAN+rVV10 relaxation in VASP, and its single points in the other functionals (3 atoms): 457 s on 16 vCPUs (AMD EPYC)."]}